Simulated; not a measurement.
{"material": "AlN with Ca on 16.7% of the cation sites and Si on 16.7% of the cation sites, as a (0001) film at +2% biaxial strain", "series": ["AlN with 8 X on cation sites and 8 Si on cation sites, in a cell of 48 formula units, as a film at +2% strain: the element X changes", "AlN with 8 Ca on cation sites and 8 X on cation sites, in a cell of 48 formula units, as a film at +2% strain: the element X changes", "AlN with n Ca on cation sites and n Si on cation sites, in a cell of 48 formula units, as a film at +2% strain: the number n changes", "AlN with 8 Ca on cation sites and 8 Si on cation sites, in a cell of 48 formula units, as a film: the strain changes"], "method": "Plane-wave PAW DFT in our DFT code, with static nuclei, in a neutral periodic cell of 48 formula units, Al32Ca8Si8N48. Structures were searched with the learned potential PET-MAD, which also proposed the steps, and relaxed on r²SCAN+rVV10's forces at the k-point (¼, ¼, ¼). Values in r²SCAN, PBEsol and LDA are each relaxed again in that functional, on its own lattice, and HSE06's are single points on the r²SCAN+rVV10 structures. Energies, gaps and charges are taken on four k-points that include Γ, after a search for lower electronic states, which also tries spin in the main method, and in the others if the gap is narrow. A gap is between the last filled and the first empty level there, a defect's included. The smooth cutoff is centred at 570 eV, or 510 eV in HSE06. The film is a bulk cell with no surfaces, whose plane is held at this strain from the same composition's stress-free wurtzite phase (positive is tensile). Its height is free. The cations are in one fixed quasi-random arrangement. Coordinations are Hoppe's effective ones, with their weighted bond lengths. The dopants' and vacancies' sites aren't searched again in the reversed state, so it can differ in energy. Uniform reversal is a climbing elastic band on which the columns of atoms along c are held in step. The atoms are otherwise free. A barrier is its top over the starting state. That top wasn't tested for a second unstable direction, so a lower way may lie beside it. The polarisation is half the charge that a reversal moves along c, by Berry phases. Those phases, and the images' and the reversed state's energies, are at (¼, ¼, ¼). The steepest slope is the field along c at which the band's own path would run downhill throughout. Nothing is relaxed in a field, so it only estimates the intrinsic coercive field. Real films switch by nuclei and moving walls, at lower fields. The free path holds no atoms, and its barrier depends on the cell's size. It was searched with PET-MAD, on which its way between the saddles rests. The other methods have only the saddle that is highest in the main one.", "known_errors": ["The checks against measurements give mean differences, for r²SCAN+rVV10 unless another method is named. Our marks were set beforehand. A value's is in brackets, and changes between compositions or stresses have to be within 50% of their size, with 80% going the right way.", "The polarisation, against the remanent one of AlScN, AlBN, AlYN, AlGdN, GaScN and ZnMgO films: 7% off on 15 values (mark 10%); the changes are 37% off; 6 of 6 go the right way. This met our marks.", "The steepest slope of a uniform reversal's energy against its polarisation, in stress-free cells, against alloy films' coercive fields: 4.0 times as large on 9 values (mark 50%). This missed our marks. In clamped AlScN it's 6 times. Films switch by nuclei and moving walls.", "That slope's relative changes, against those of coercive fields: the changes are 39% off; 12 of 14 go the right way. This met our marks.", "Barriers have no measured values. Other dopants weren't checked, nor the effects of vacancies.", "VASP's r²SCAN+rVV10 differs by 1% on 6 barriers (of 228 meV per formula unit on average).", "In undoped crystals, on 24 barriers (of 409 meV per formula unit on average), the differences from the RPA are 3% for r²SCAN+rVV10, 4% for r²SCAN, 8% for PBEsol, 4% for LDA and 2% for HSE06.", "The free path is searched twice, the second time harder, and the lower sound one is kept. ", "Our DFT code warns that the Berry phases' mesh is coarse, but 2×2×4 k-points changed 7 polarisations by 0.2% at most.", "Another quasi-random arrangement of the dopants changed 12 uniform barriers by 4% on average, and 19 meV per formula unit at most."], "starting_state": {"r²SCAN+rVV10": {"a_A": 3.244, "c_A": 5.006, "c_over_a": 1.543, "mean_u": 0.3891, "least_and_most_buckling_of_a_column_A": [0.13, 0.73], "volume_per_cation_site_A3": 22.82, "by_element": {"Al": {"coordination": 3.8, "bond_A": 1.909, "bader_charge_e": 2.49}, "Ca": {"coordination": 4.1, "bond_A": 2.277, "bader_charge_e": 1.44}, "Si": {"coordination": 3.8, "bond_A": 1.783, "bader_charge_e": 3.11}, "N": {"coordination": 3.3, "bond_A": 1.885, "bader_charge_e": -2.42}}, "mean_stress_in_the_plane_GPa": 6.9}, "gap_eV": {"r²SCAN+rVV10": 2.74, "HSE06": 3.5}}, "uniform_reversal": {"by the layered hexagonal structure": {"motion": "Each buckled layer flattens, and buckles the other way.", "barrier_meV_per_formula_unit": {"r²SCAN+rVV10": 367.8, "r²SCAN": 373.9, "PBEsol": 319.1, "LDA": 319.6, "HSE06": 368.8}, "polarisation_uC_per_cm2": {"r²SCAN+rVV10": 118.9, "r²SCAN": 118.7, "PBEsol": 117.5, "LDA": 119.1}, "steepest_slope_as_a_field_there_and_back_MV_per_cm": {"r²SCAN+rVV10": [34.0, 34.9], "r²SCAN": [34.4, 35.5], "PBEsol": [30.6, 31.1], "LDA": [31.4, 31.9]}, "reversed_state's_energy_meV_per_formula_unit": {"r²SCAN+rVV10": -6.1, "r²SCAN": -5.4, "PBEsol": -5.7, "LDA": -6.6}, "r²SCAN+rVV10": {"anions'_mean_travel_against_the_cations_A": 1.105, "effective_charge_of_an_anion_over_that_travel_e": -3.06, "images": {"charge_switched_uC_per_cm2": [0.0, 5.2, 14.3, 29.6, 53.6, 84.5, 118.3, 155.4, 187.2, 211.3, 225.4, 233.3, 237.7], "energy_meV_per_formula_unit": [0.0, 13.2, 55.2, 128.8, 232.5, 329.6, 367.7, 321.8, 216.8, 111.5, 41.9, 4.5, -6.1], "largest_force_left_eV_per_A": 0.04}}, "top": {"r²SCAN+rVV10": {"a_A": 3.244, "c_A": 4.518, "c_over_a": 1.393, "mean_u": 0.4999, "least_and_most_buckling_of_a_column_A": [-0.02, 0.08], "volume_per_cation_site_A3": 20.59, "by_element": {"Al": {"coordination": 3.7, "bond_A": 1.88, "bader_charge_e": 2.51}, "Ca": {"coordination": 4.6, "bond_A": 2.201, "bader_charge_e": 1.38}, "Si": {"coordination": 3.5, "bond_A": 1.751, "bader_charge_e": 3.11}, "N": {"coordination": 3.3, "bond_A": 1.857, "bader_charge_e": -2.42}}, "mean_stress_in_the_plane_GPa": -14.6}, "gap_eV": {"r²SCAN+rVV10": 2.93, "HSE06": 3.65}}}}, "lowest_free_path_found": {"search": "PET-MAD relaxed 10 paths, towards 1 reversed state. The one that was kept, by its r²SCAN+rVV10 top, began as the route by the layered hexagonal structure, taken by single columns. It has 17 high summits in PET-MAD, of which r²SCAN+rVV10 refined 1.", "barrier_meV_per_formula_unit": {"r²SCAN+rVV10": 65.6, "r²SCAN": 65.7, "PBEsol": 61.2, "LDA": 61.4, "HSE06": 66.5}, "r²SCAN+rVV10": {"barrier_eV_per_cell": 3.15, "barrier_over_the_lowest_uniform_one": 0.18, "columns_at_the_top": {"under a fifth of the way": 1, "on their way": 2, "over four fifths of the way": 21}}, "top": {"r²SCAN+rVV10": {"a_A": 3.244, "c_A": 4.998, "c_over_a": 1.541, "mean_u": 0.5936, "least_and_most_buckling_of_a_column_A": [-0.75, 0.54], "volume_per_cation_site_A3": 22.78, "by_element": {"Al": {"coordination": 3.8, "bond_A": 1.908, "bader_charge_e": 2.49}, "Ca": {"coordination": 4.1, "bond_A": 2.276, "bader_charge_e": 1.44}, "Si": {"bond_A": 1.781, "bader_charge_e": 3.09}, "N": {"coordination": 3.3, "bond_A": 1.884, "bader_charge_e": -2.41}}, "mean_stress_in_the_plane_GPa": 6.3}, "gap_eV": {"r²SCAN+rVV10": 2.88, "HSE06": 3.66}}}, "changes": {"from": "AlN with Ca on 16.7% of the cation sites and Si on 16.7% of the cation sites, as a (0001) film at 0% biaxial strain", "the barrier to uniform reversal by the layered hexagonal structure, in meV per formula unit": {"r²SCAN+rVV10": -116.7, "r²SCAN": -111.6, "PBEsol": -119.2, "LDA": -125.8, "HSE06": -115.1, "methods_agree_on_the_sign": "yes"}, "the barrier on the lowest free path found, in meV per formula unit": {"r²SCAN+rVV10": 0.7, "methods_agree_on_the_sign": "no"}, "the polarisation that reverses by the layered hexagonal structure, in μC/cm²": {"r²SCAN+rVV10": -8.6, "r²SCAN": -8.4, "PBEsol": -9.1, "LDA": -9.5, "methods_agree_on_the_sign": "yes"}}, "r²SCAN+rVV10_structure_at_the_top_by_the_layered_hexagonal_structure": {"cell_A": [[9.733, 0.0, 0.0], [0.0, 11.238, 0.0], [0.0, 0.0, 9.035]], "fractional_positions": {"Al": "0.0014 0.9998 0.9863; 0.1697 0.2511 0.9806; 0.0011 0.1651 0.2169; 0.9966 0.9987 0.4553; 0.1674 0.2511 0.4625; 0.9995 0.1656 0.7260; 0.1536 0.4139 0.7175; 0.9907 0.6655 0.2421; 0.1661 0.9086 0.2308; 0.9999 0.4996 0.4728; 0.9845 0.6617 0.6973; 0.1532 0.9101 0.7112; 0.3401 0.1657 0.2296; 0.4997 0.4202 0.2245; 0.4972 0.2588 0.4831; 0.3231 0.5049 0.9419; 0.4998 0.7353 0.9772; 0.5072 0.9126 0.2201; 0.5136 0.7434 0.4701; 0.5171 0.9066 0.7263; 0.8412 0.2599 0.9692; 0.6649 0.1789 0.2462; 0.6739 0.9996 0.4659; 0.8412 0.2444 0.4742; 0.6743 0.1673 0.6960; 0.8410 0.4110 0.6969; 0.6733 0.4863 0.9728; 0.8269 0.9233 0.2019; 0.6654 0.5006 0.4787; 0.8268 0.7606 0.4732; 0.6858 0.6650 0.7262; 0.8366 0.9242 0.7362", "Ca": "0.1722 0.4232 0.2221; 0.3269 0.9903 0.9725; 0.3393 0.9911 0.4728; 0.3295 0.1503 0.7175; 0.5044 0.4275 0.7245; 0.3315 0.6989 0.7192; 0.6533 0.0294 0.9734; 0.8332 0.7471 0.9733", "Si": "0.0050 0.4956 0.9687; 0.1603 0.7376 0.9689; 0.1543 0.7448 0.4738; 0.5005 0.2669 0.9615; 0.3377 0.6644 0.2344; 0.3259 0.5041 0.5053; 0.8304 0.4159 0.2501; 0.6659 0.6576 0.2237", "N": "0.9995 0.9980 0.2185; 0.1679 0.2331 0.2122; 0.0043 0.1647 0.4628; 0.1724 0.4238 0.4795; 0.0046 0.0047 0.7225; 0.1466 0.2575 0.7297; 0.0001 0.1678 0.9800; 0.1557 0.4207 0.9616; 0.9688 0.5044 0.2383; 0.1737 0.7325 0.2457; 0.9976 0.6665 0.4628; 0.1422 0.8939 0.4534; 0.9952 0.5007 0.7038; 0.1277 0.7541 0.6984; 0.0267 0.6430 0.9782; 0.1362 0.8816 0.9899; 0.3332 0.9930 0.2222; 0.5019 0.2596 0.2397; 0.3333 0.1855 0.4609; 0.4871 0.4352 0.4716; 0.3336 0.9440 0.7220; 0.5180 0.2444 0.7084; 0.3516 0.1929 0.9868; 0.4914 0.4208 0.9803; 0.3576 0.5199 0.2269; 0.4982 0.7348 0.2366; 0.3221 0.6633 0.4680; 0.5307 0.8992 0.4529; 0.3047 0.5054 0.7186; 0.5380 0.7475 0.7157; 0.3187 0.6701 0.9853; 0.5116 0.8884 0.9930; 0.6691 0.0137 0.2317; 0.8374 0.2636 0.2293; 0.6711 0.1725 0.4672; 0.8319 0.4125 0.4703; 0.6704 0.0045 0.7057; 0.8381 0.2491 0.7143; 0.6633 0.2238 0.9783; 0.8528 0.4251 0.9767; 0.6760 0.4915 0.2305; 0.8222 0.7497 0.2273; 0.6751 0.6586 0.4392; 0.8373 0.9211 0.4688; 0.7002 0.5095 0.7209; 0.8342 0.7558 0.7017; 0.6461 0.6413 0.0106; 0.8396 0.9333 0.9696"}}, "run_times": ["one route's r²SCAN+rVV10 relaxations and elastic bands in our DFT code, with starts and steps from PET-MAD (96 atoms): 570 s on 8 vCPUs (AMD EPYC 9755).", "a search for paths with PET-MAD, and its r²SCAN+rVV10 saddles in our DFT code, 2 runs (96 atoms): 2,703 to 5,884 s each on 16 vCPUs (AMD EPYC 9755, Intel Xeon 6975P-C).", "r²SCAN+rVV10 single points in our DFT code, with a search for lower electronic states and Bader charges (96 atoms): 276 s on 8 vCPUs (AMD EPYC 9755).", "the phases, bands and saddle relaxed again in r²SCAN, in our DFT code, with steps from PET-MAD (96 atoms): 430 s on 8 vCPUs (AMD EPYC 9755).", "r²SCAN single points in our DFT code, with a search for lower electronic states (96 atoms): 71 s on 8 vCPUs (AMD EPYC 9755).", "the phases, bands and saddle relaxed again in PBEsol, in our DFT code, with steps from PET-MAD (96 atoms): 430 s on 8 vCPUs (AMD EPYC 9755).", "PBEsol single points in our DFT code, with a search for lower electronic states (96 atoms): 60 s on 8 vCPUs (AMD EPYC 9755).", "the phases, bands and saddle relaxed again in LDA, in our DFT code, with steps from PET-MAD (96 atoms): 510 s on 8 vCPUs (AMD EPYC 9755).", "LDA single points in our DFT code, with a search for lower electronic states (96 atoms): 46 s on 8 vCPUs (AMD EPYC 9755).", "HSE06 single points in our DFT code, with a search for lower electronic states (96 atoms): 23 s on one H100.", "r²SCAN+rVV10 single points in our DFT code, with a search for lower electronic states and Berry phases (96 atoms): 174 s on 8 vCPUs (AMD EPYC 9755).", "r²SCAN single points in our DFT code, with a search for lower electronic states and Berry phases (96 atoms): 173 s on 8 vCPUs (AMD EPYC 9755).", "PBEsol single points in our DFT code, with a search for lower electronic states and Berry phases (96 atoms): 119 s on 8 vCPUs (AMD EPYC 9755).", "LDA single points in our DFT code, with a search for lower electronic states and Berry phases (96 atoms): 101 s on 8 vCPUs (AMD EPYC 9755)."]}